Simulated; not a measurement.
{"formula": "BiSeBr", "space_group": "Pnma", "property": "refractive index and optical absorption", "method": {"name": "r²SCAN+rVV10 by independent particles, moved to HSE06's gap, without excitons, local fields, phonons or spin–orbit coupling", "program": "dft", "known_error": "In our tests on 54 crystals with direct gaps over 1.2 eV, it missed the refractive index measured below the gap by 3% on average, while Abbe numbers were about a quarter too high, and absorption near the edge was often only half the measured."}, "notes": ["Local fields would lower the index and the absorption most for light polarised perpendicular to its chains. If p, d or f levels of Bi form a band edge, spin–orbit coupling mixes them, which can brighten a weak or forbidden transition, though not one that parity forbids, and can shrink the spread between polarisations.", "The onsets share the error of HSE06's gap. In our tests on 56 compounds of Tl, Pb or Bi, HSE06 without spin–orbit coupling missed the measured gap by 0.5 eV on average, and was usually too wide.", "Coordinates of k are in the reciprocal axes of the conventional cell.", "The remaining notes are on the crystal's structure and ground state.", "Without spin–orbit coupling, the gap in r²SCAN+rVV10 of a compound of Pb, Bi or Po can be far wider than the real one, as it is in PbTe and Bi₂Te₃.", "With spin–orbit coupling a gap in r²SCAN+rVV10 is usually too narrow, so it needn't be nearer the real one than the gap without."], "caution": "Some of these results are doubtful; see the notes after them.", "structure": {"cell": {"a": 8.295, "b": 4.114, "c": 10.473}, "sites": [["Bi", "4c", 0.1305, 0.25, 0.1336], ["Se", "4c", 0.3191, 0.25, 0.4513], ["Br", "4c", 0.0204, 0.25, 0.6863]], "relaxed_in": "r²SCAN+rVV10", "starting_structure": "a calculated one from the Materials Project"}, "values": {"refractive_index_at_long_wavelengths": 2.92, "electronic_permittivity": 8.52, "refractive_index_at_589_nm": 3.29, "refractive_index_at_589_nm_by_polarisation": {"along a": 3.1, "along b": 3.41, "along c": 3.36}, "birefringence_at_long_wavelengths": 0.235, "birefringence_at_589_nm": 0.314, "abbe_number": null, "onset_of_direct_absorption_at_1_per_μm_eV": 2.4, "onset_above_band_gap_eV": 0.2, "onset_of_direct_absorption_at_10_per_μm_eV": 3.01, "direct_absorption_at_589_nm_per_μm": 0, "efficiency_of_an_ideal_solar_cell_0.5_μm_thick_by_direct_absorption_percent": 12.7}, "ground_state": {"method": "r²SCAN+rVV10", "program": "dft", "energy_above_hull_meV_per_atom": 0, "magnetic_order": "none"}, "notes_on_the_results": {"notes": ["Every transition is moved up by 0.40 eV, which makes the least direct gap 2.36 eV, as in HSE06. The band gap in HSE06 is 2.20 eV, and without phonons nothing is absorbed between the two.", "The transition across r²SCAN+rVV10's least direct gap, at a point near k = (0.27, 0, 0.26), is weak: its Kane energy 2|p|²/m is 0.80 eV, as a mean over polarisations (0.54 along a, 0.00 along b and 1.9 along c). The first transition at that point whose mean Kane energy is 1 eV or more lies 0.70 eV higher.", "Some polarisation reaches 1 per μm at 2.37 eV, and at 2.69 eV all of them do, a spread of 0.33 eV. By axis, it is first reached at 2.43 eV along a, 2.69 eV along b and 2.37 eV along c.", "Up to 9 eV, the mean ε₂, smoothed, has a peak of 19 at 4.6 eV.", "The mean index rises by 0.4145 from 656 to 486 nm, for an Abbe number of 5.5, which doesn't count, since the crystal absorbs at or near those wavelengths.", "Sunlight (AM1.5G) offers 10.7 mA/cm² above the band gap of 2.20 eV, of which a film 500 nm thick on a mirror, with no reflection at its front, absorbs 7.3 by direct transitions. With only the radiative loss of a perfect absorber with that gap, a film's efficiency would be 12.7%.", "Spin–orbit coupling, which is left out, narrows the least direct gap by 0.84 eV, and may move the onsets by as much. The absorption at 589 nm could then be much stronger. A solar cell's efficiency could be far from this one."]}, "run_times": {"this_property": ["HSE06 single point with band energies (12 atoms, 32 k-points, bands at 3 k-points): 31 s on 16 vCPUs (AMD EPYC).", "r²SCAN+rVV10 single point with independent-particle optics, 2 runs (12 atoms, 60 k-points): 22 s (1 k-point for the optics, 23 empty bands) and 5.9 min (63 empty bands) on 4 vCPUs (AMD EPYC).", "Together these used 33 vCPU-minutes."]}}